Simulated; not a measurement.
{"formula": "LaAg7Zn5", "space_group": "Imm2", "property": "electric field gradients and quadrupole couplings", "method": {"name": "r²SCAN", "program": "dft", "known_error": "In our tests on 74 crystals, 83 quadrupole couplings of various elements lay typically 10% from the measured ones, and within 25% four times in five, though small ones can be far off."}, "notes": ["The gradients are for atoms at rest. Vzz is the tensor's principal value of largest size. A coupling is the size of eQVzz/h, for the isotope's tabulated quadrupole moment Q (Stone, IAEA, INDC(NDS)-0833, 2021). A site's number counts its element's sites in the structure's order."], "caution": "Some of these results are doubtful; see the notes after them.", "structure": {"cell": {"a": 5.162, "b": 9.366, "c": 9.387}, "sites": [["La", "2a", 0, 0, 0], ["Ag", "2a", 0, 0, 0.3473], ["Ag", "2a", 0, 0, 0.6474], ["Ag", "2b", 0, 0.5, 0.28], ["Ag", "4d", 0, 0.2854, 0.5058], ["Ag", "4d", 0, 0.3514, 0.0015], ["Zn", "2b", 0, 0.5, 0.7295], ["Zn", "8e", 0.2502, 0.2527, 0.7539]], "relaxed_in": "r²SCAN", "starting_structure": "a calculated one from the Alexandria database"}, "values": {"sites": {"La": {"Vzz_1e21_V_per_m2": 2.7, "asymmetry": 0.54, "Vzz_axis": "along a", "isotope": "139La", "quadrupole_coupling_size_MHz": 13.4, "highest_NQR_line_MHz": 2.79}, "Ag1": {"Vzz_1e21_V_per_m2": -2.63, "asymmetry": 0.97}, "Ag2": {"Vzz_1e21_V_per_m2": 3.45, "asymmetry": 0.6}, "Ag3": {"Vzz_1e21_V_per_m2": -4.54, "asymmetry": 0.51}, "Ag4": {"Vzz_1e21_V_per_m2": -5.01, "asymmetry": 0.03}, "Ag5": {"Vzz_1e21_V_per_m2": -2.72, "asymmetry": 0.7}, "Zn1": {"Vzz_1e21_V_per_m2": -1.55, "asymmetry": 0.68, "isotope": "67Zn", "quadrupole_coupling_size_MHz": 4.56, "highest_NQR_line_MHz": 1.27}, "Zn2": {"Vzz_1e21_V_per_m2": 1.32, "asymmetry": 0.37, "isotope": "67Zn", "quadrupole_coupling_size_MHz": 3.9, "highest_NQR_line_MHz": 1.14}}}, "ground_state": {"method": "r²SCAN", "program": "dft", "energy_above_hull_meV_per_atom": 5, "magnetic_order": "none"}, "notes_on_the_results": {"notes": ["At Ag1, Ag2, Ag3, Ag4, Ag5, Zn1 and Zn2, a coarser mesh of k-points may change the gradient by up to a quarter, or by 0.04 × 10²¹ V/m² where it is small.", "Where the asymmetry is near 1, Vzz's sign and axis say little."]}, "run_times": {"this_property": ["r²SCAN single point with electric field gradients, 2 runs (13 atoms): 26 s (384 k-points) and 55 s (1,029 k-points) on 16 vCPUs (AMD EPYC)."]}}